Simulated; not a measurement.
{"formula": "Y8NTe3S3", "space_group": "R-3m", "property": "relaxed structure and formation energy", "method": {"name": "r²SCAN+rVV10", "program": "dft"}, "notes": ["A learned potential took the relaxation's first steps, and DFT finished it. No distortion of lower symmetry was looked for, except any that an order of spins or orbitals brings, so the crystal may be unstable against one.", "The values with spin–orbit coupling rest on a further run, with no atom moved. All the others leave it out.", "The hull is built from a list of measured and predicted phases of these elements, in the same method. Most of those were relaxed by a learned potential and then loosely by DFT, which in a few left the potential's cell as it was.", "In our tests the cohesive energies of 22 transition metals missed by 0.4 eV per atom on average, and a compound carries its elements' errors in proportion.", "The states at the Fermi level are averaged over about 0.1 eV.", "A label such as Y1 counts that element's sites, in the structure's order.", "Our list of phases has no other structure of this formula, so none was compared."], "structure": {"cell": {"a": 7.923, "c": 20.756}, "sites": [["Y", "6c", 0, 0, 0.2665], ["Y", "18h", 0.1519, 0.8481, 0.0645], ["N", "3a", 0, 0, 0], ["Te", "9d", 0.5, 0, 0.5], ["S", "9e", 0.5, 0, 0]], "relaxed_in": "r²SCAN+rVV10", "before_relaxation": {"source": "a calculated one from the Alexandria database", "space_group": "R-3m", "cell": {"a": 7.971, "c": 20.953}, "sites": [["Y", "6c", 0, 0, 0.2668], ["Y", "18h", 0.1504, 0.8496, 0.064], ["N", "3a", 0, 0, 0], ["Te", "9d", 0.5, 0, 0.5], ["S", "9e", 0.5, 0, 0]]}}, "values": {"formation_energy_eV_per_atom": -1.734, "energy_above_hull_meV_per_atom": 123, "cohesive_energy_eV_per_atom": 5.49, "band_gap_eV": 0.0, "states_at_fermi_level_per_eV_per_atom": 0.36, "unenhanced_sommerfeld_coefficient_mJ_per_K2_per_mol_of_atoms": 0.84, "density_g_per_cm3": 5.32, "volume_Å3_per_atom": 25.08, "magnetic_order": "none", "formation_energy_with_spin_orbit_eV_per_atom": -1.731, "band_gap_with_spin_orbit_eV": 0.0, "states_at_fermi_level_with_spin_orbit_per_eV_per_atom": 0.36, "dimensions_of_bonding": 3, "is_polar": false, "nearest_neighbours_Å": {"Y–N": 2.48, "Y–S": 2.68, "Y–Te": 3.05}, "neighbours": {"Y1": "3 S at 2.68 Å, 3 Te at 3.09 Å and 3 Y at 3.69 Å [YS₃Te₃ octahedron, angles 80 to 96°]", "Y2": "1 N at 2.48 Å, 2 S at 2.74 Å, 2 Te at 3.05 Å and 5 Y (2 at 3.39, 2 at 3.61 and 1 at 3.69 Å)", "N": "6 Y at 2.48 Å", "Te": "6 Y (4 at 3.05 and 2 at 3.09 Å)", "S": "6 Y (2 at 2.68 and 4 at 2.74 Å)"}, "lowest_mixture_of_other_formulas": [{"formula": "Y2TeS", "space_group": "P6_3/mmc", "share_of_atoms": 0.8, "formation_energy_eV_per_atom": -1.982, "structure_is_by_analogy": true}, {"formula": "YN", "space_group": "Fm-3m", "share_of_atoms": 0.133, "formation_energy_eV_per_atom": -2.035, "structure_is_from": "the Materials Project"}, {"formula": "Y", "share_of_atoms": 0.067}], "energy_above_that_mixture_meV_per_atom": 123}, "notes_on_the_results": {"notes": ["Through its 3 Te and 3 S, Y1 shares edges with 12 Y, and corners with 6 Y (Y–S/Te–Y 180°). Through its 1 N, 2 Te and 2 S, Y2 shares edges with 8 Y, and corners with 9 Y (Y–S/Te/N–Y 104 to 180°).", "The formation energy is relative to hcp Y (ferromagnetic in r²SCAN+rVV10, unlike the real metal; the moments lower that metal by about 40 meV per Y atom), N₂ molecules, trigonal Te and orthorhombic S₈.", "No lower state came from starting with parallel spins."], "on_the_method": {"known_error": "On compounds with a large volume per atom in our tests, it missed measured formation enthalpies by 0.06 eV per atom and volumes by 1.7% on average. Its competing phases and elements may have used any of our builds. Put on one zero, their energies agreed within 0.13 meV per atom in nine of ten, but about one magnetic run in fifty ended in another state."}}, "run_times": {"relaxation_and_ground_state": ["The learned potential PET-MAD, first guess at the structure, which DFT may not use (15 atoms): 13 s on 4 vCPUs (Intel Xeon).", "r²SCAN+rVV10 single point, 2 runs (15 atoms): 12 s (108 k-points, light settings) and 18 s (3×3×3 k-mesh, spin-polarised) on 4 vCPUs (AMD EPYC).", "r²SCAN+rVV10 single point, 3 runs (15 atoms): from 8 s (108 k-points, spin-polarised, light settings) to 11 s (320 k-points) on 16 vCPUs (AMD EPYC), summing to 27 s.", "r²SCAN+rVV10 relaxation (15 atoms, 100 k-points, 6 steps): 15 s on 16 vCPUs (AMD EPYC).", "r²SCAN+rVV10 single point with band energies (15 atoms, 5×5×5 k-mesh, bands at 90 k-points): 18 s on 16 vCPUs (AMD EPYC).", "r²SCAN+rVV10 single point with density of states (15 atoms, 4×4×4 k-mesh, 8×8×8 k-mesh for the density of states): 10 s on 16 vCPUs (AMD EPYC).", "r²SCAN+rVV10+SOC single point with density of states (15 atoms, 4×4×4 k-mesh, 8×8×8 k-mesh for the density of states): 34 s on 16 vCPUs (AMD EPYC).", "Together these used 31 vCPU-minutes."]}}